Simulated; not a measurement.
{"material": "amorphous SiO₂/largely crystalline HfO₂ with an oxide layer of 50% Ga and 50% Mo", "family": "dipole layers between amorphous silica and largely crystalline hafnia", "design": {"dopant": "Ga", "codopant": "Mo", "share": 50}, "added_cations_1e14_per_cm2": {"Ga": 3.63, "Mo": 3.63}, "method": "Learned potentials made this structure. NEP89 quenched the two films, and PET-MAD relaxed them, and then, with every mass set to 25 u, melted the middle of the stack at 5000 K, held it at 3200 K for 4.5 ps, cooled it to 1400 K in 9 ps and then to 100 K, and relaxed it. r²SCAN at 500 eV (PAW, Γ point, dipole correction) then relaxed it for up to 12 steps, towards 0.12 eV/Å. Atoms tagged 0 stayed where the potentials put them, and those tagged 2 moved as one body. The undoped stacks' and crystalline oxides' values were calculated beforehand in the DFT code, with the same PAW files. A threshold shift is the vacuum step of a blank, which is the same stack with a layer of HfO₂, less this stack's.", "check_against_measurements": "This method missed its check: for six elements, differences between mean shifts were 0.32 V off, where 0.25 was allowed and predicting no change gives 0.44. That supports a large change's direction, and not its size. The other quantities are unchecked. No measured shift was compared for Ga. No measured shift was compared for Mo.", "limits": "There is no silicon channel, gate metal or fixed charge, and the layer was put at the interface by hand. The potentials have no explicit long-range electrostatics. PET-MAD's energies favour large dipoles more than r²SCAN's do, so it probably exaggerates differences between layers. The slab's free faces can set its gap. The melt's height is fixed by an assumed volume for each oxide, which the added thickness mostly repeats.", "note": "This is one small glass. Its step scatters from glass to glass by 0.6 to 1.2 V, depending on the layer, so only the mean of many is a prediction. A state's shares are as the DFT code divides it among the atoms, and another division would give other shares.", "zero_of_the_shifts": "The blank only adds HfO₂ to HfO₂, which should shift nothing, yet its vacuum step lies 0.26 ± 0.05 V from that of the stack with no layer, for an unknown cause. So the zero of these shifts is unsure by about that much, and those from the blank were mostly more negative than the measured ones.", "threshold_shift_of_all_cells_V": {"mean": -0.004, "standard_error": 0.075, "cells": 128, "mean_from_the_stack_with_no_layer": 0.261}, "r2SCAN": {"vacuum_step_hafnia_less_silica_eV": -2.039, "slab_gap_eV": 2.543, "highest_filled_state_shares": {"Si": 0.02, "O": 0.96, "Hf": 0.01, "Ga": 0.01, "Mo": 0.0}, "lowest_empty_state_shares": {"Si": 0.01, "O": 0.4, "Hf": 0.02, "Ga": 0.0, "Mo": 0.58}, "threshold_shift_V": 0.433, "largest_force_left_eV_per_angstrom": 0.231, "dopants": {"Ga": {"effective_coordination_number": 3.8, "oxygen_bond_angstrom": 1.855, "share_of_its_oxygens_on_Si": 0.33, "share_of_its_oxygens_on_Hf": 0.6}, "Mo": {"effective_coordination_number": 4.04, "oxygen_bond_angstrom": 1.796, "share_of_its_oxygens_on_Si": 0.06, "share_of_its_oxygens_on_Hf": 0.78}}, "Si_O_Si_bridges": 43, "oxygens_on_one_Si": 10, "O_O_bonds": 0}, "structure_from_the_learned_potentials": {"cell_angstrom": [10.5, 10.5, 30.0], "elements": "Si Si O O Si O O Si O Si Si Si O O O O Si Si O O O O Si O O O O O Si O Si O O O O O Si O Si O Si O O O O O O O O O Si O Si Si Si Si O Si O O O O O Si Si O O O O O O Si O Hf O Hf O O O O O O O O O Hf O Hf Hf O O O O O O Hf Hf O Hf Hf O O O O O O Hf Hf O Hf Hf Hf O O Hf O Hf O O Hf O Hf O O Hf Hf O Hf O O O O O O Hf O O O O Hf O Hf O O Ga O O O Ga O Mo Ga O O O O O O O O O Ga O Mo Mo Mo O O O O", "tags": "01100001000110100010110101011010010101101011100000010111000111101101010122212111112121121221121211112112222111212221222222221211222111221122111111111111111111111111111111", "positions_angstrom": [[4.136, 7.156, 6.443], [6.783, 9.884, 11.825], [8.106, 1.994, 11.278], [8.192, 3.64, 8.762], [0.783, 10.255, 6.095], [3.46, 0.611, 9.128], [5.888, 6.121, 8.662], [5.207, 7.249, 12.14], [10.328, 5.417, 8.04], [1.398, 2.364, 6.589], [1.23, 7.497, 6.015], [7.776, 5.862, 12.011], [7.786, 9.495, 10.599], [1.045, 3.868, 6.165], [2.448, 2.851, 9.945], [9.166, 0.664, 8.961], [3.33, 0.616, 7.52], [4.938, 7.411, 9.059], [6.202, 5.977, 12.42], [4.761, 0.127, 6.981], [4.87, 2.16, 13.368], [8.847, 6.053, 13.209], [5.347, 4.935, 7.64], [3.206, 1.069, 11.706], [4.253, 4.158, 8.549], [6.054, 8.598, 12.483], [7.31, 9.97, 7.196], [1.05, 6.419, 10.131], [8.872, 8.29, 10.577], [4.71, 5.647, 6.324], [8.557, 3.269, 10.338], [0.608, 2.029, 7.97], [0.932, 1.259, 5.46], [1.032, 0.642, 10.154], [3.703, 7.352, 8.002], [3.348, 4.958, 11.015], [5.804, 9.42, 7.265], [4.955, 2.855, 10.778], [10.312, 5.508, 13.73], [8.168, 1.87, 6.815], [10.462, 1.553, 9.352], [9.794, 10.191, 6.692], [7.667, 0.093, 12.978], [5.668, 0.434, 11.356], [3.901, 7.197, 13.082], [0.265, 6.257, 5.571], [1.03, 7.616, 7.644], [5.348, 8.243, 6.197], [2.071, 10.156, 7.114], [5.714, 8.797, 8.768], [7.937, 3.423, 7.188], [10.147, 2.907, 10.194], [8.584, 0.428, 7.439], [2.52, 1.246, 10.273], [3.818, 3.757, 10.053], [0.091, 9.586, 12.821], [6.418, 3.913, 7.011], [10.377, 4.962, 6.478], [2.784, 7.264, 5.587], [4.638, 7.368, 10.624], [10.006, 8.586, 11.702], [8.117, 4.499, 11.241], [6.567, 10.009, 17.847], [0.256, 6.779, 8.809], [4.738, 1.641, 11.862], [7.979, 7.018, 10.938], [2.973, 2.084, 6.891], [9.579, 7.868, 9.189], [0.846, 8.879, 5.244], [9.855, 9.206, 14.299], [8.918, 4.305, 6.233], [8.687, 1.335, 12.683], [3.51, 0.28, 24.692], [10.13, 7.278, 23.228], [5.996, 2.029, 22.928], [3.613, 5.488, 20.651], [5.994, 5.528, 22.935], [4.536, 7.302, 21.057], [4.544, 9.084, 15.909], [1.788, 9.044, 18.776], [7.132, 1.914, 19.148], [9.845, 0.356, 21.07], [0.745, 9.027, 22.936], [9.889, 7.692, 16.989], [0.742, 5.529, 22.941], [0.514, 7.362, 19.227], [0.552, 4.654, 12.555], [2.217, 2.029, 24.32], [8.445, 8.922, 20.714], [8.758, 3.777, 24.697], [8.719, 2.034, 22.732], [4.268, 9.534, 18.84], [7.316, 0.065, 20.688], [3.472, 2.036, 22.736], [9.798, 9.066, 19.25], [10.13, 3.778, 23.225], [5.723, 0.485, 19.51], [8.392, 3.268, 17.001], [8.65, 5.626, 20.656], [3.074, 9.898, 17.248], [5.995, 9.028, 22.933], [10.146, 5.471, 19.246], [7.512, 7.231, 20.351], [3.47, 9.026, 22.739], [3.508, 3.778, 24.694], [8.716, 5.527, 22.74], [2.216, 5.527, 24.325], [3.287, 8.957, 20.566], [2.173, 3.707, 20.44], [2.47, 7.808, 14.225], [2.216, 9.027, 24.323], [0.548, 0.246, 19.319], [8.758, 0.281, 24.687], [8.757, 7.278, 24.698], [7.465, 9.027, 24.321], [10.179, 2.135, 19.211], [10.133, 0.279, 23.22], [6.317, 3.777, 24.746], [3.467, 5.527, 22.738], [7.467, 2.029, 24.317], [3.507, 7.277, 24.693], [4.883, 0.279, 23.222], [6.32, 0.28, 24.746], [1.067, 3.777, 24.752], [8.62, 2.052, 20.576], [7.465, 5.527, 24.323], [1.53, 6.432, 17.652], [5.241, 2.677, 15.22], [1.07, 0.279, 24.746], [1.067, 7.28, 24.756], [6.317, 7.279, 24.749], [4.671, 10.493, 21.159], [2.073, 0.388, 20.67], [6.772, 5.342, 17.935], [4.879, 3.778, 23.221], [8.719, 9.024, 22.738], [4.733, 3.981, 21.16], [9.847, 3.746, 21.154], [0.745, 2.03, 22.933], [4.88, 7.276, 23.222], [1.639, 9.265, 13.123], [3.31, 2.503, 17.724], [6.682, 3.889, 14.996], [1.728, 3.856, 17.81], [1.591, 5.144, 11.223], [9.975, 7.302, 21.108], [1.951, 0.999, 17.947], [7.692, 4.018, 19.922], [8.488, 3.616, 15.101], [9.957, 4.67, 15.05], [6.236, 9.833, 16.108], [3.012, 2.047, 20.902], [4.185, 1.914, 19.444], [7.493, 8.835, 15.564], [10.158, 0.608, 12.5], [6.429, 0.962, 15.412], [0.884, 6.703, 14.099], [3.944, 1.095, 16.449], [3.905, 5.433, 18.48], [1.695, 8.985, 15.929], [5.501, 2.947, 17.421], [0.565, 3.816, 19.451], [2.117, 7.079, 20.389], [2.825, 5.398, 17.064], [7.055, 3.679, 18.084], [10.307, 9.07, 16.055], [10.064, 10.478, 17.018], [3.278, 6.499, 15.752], [8.808, 2.319, 13.903], [3.566, 3.841, 16.08]]}, "structure_after_r2SCAN": {"cell_angstrom": [10.5, 10.5, 30.0], "elements": "Si Si O O Si O O Si O Si Si Si O O O O Si Si O O O O Si O O O O O Si O Si O O O O O Si O Si O Si O O O O O O O O O Si O Si Si Si Si O Si O O O O O Si Si O O O O O O Si O Hf O Hf O O O O O O O O O Hf O Hf Hf O O O O O O Hf Hf O Hf Hf O O O O O O Hf Hf O Hf Hf Hf O O Hf O Hf O O Hf O Hf O O Hf Hf O Hf O O O O O O Hf O O O O Hf O Hf O O Ga O O O Ga O Mo Ga O O O O O O O O O Ga O Mo Mo Mo O O O O", "tags": "01100001000110100010110101011010010101101011100000010111000111101101010122212111112121121221121211112112222111212221222222221211222111221122111111111111111111111111111111", "positions_angstrom": [[4.136, 7.156, 6.443], [6.774, 9.88, 11.804], [8.083, 2.002, 11.278], [8.192, 3.64, 8.762], [0.783, 10.255, 6.095], [3.46, 0.611, 9.128], [5.888, 6.121, 8.662], [5.165, 7.27, 12.152], [10.328, 5.417, 8.04], [1.398, 2.364, 6.589], [1.23, 7.497, 6.015], [7.731, 5.852, 12.009], [7.774, 9.49, 10.582], [1.045, 3.868, 6.165], [2.442, 2.858, 9.944], [9.166, 0.664, 8.961], [3.33, 0.616, 7.52], [4.938, 7.411, 9.059], [6.162, 5.994, 12.429], [4.761, 0.127, 6.981], [4.912, 2.131, 13.357], [8.806, 5.993, 13.214], [5.347, 4.935, 7.64], [3.205, 1.085, 11.702], [4.253, 4.158, 8.549], [6.042, 8.607, 12.479], [7.31, 9.97, 7.196], [1.019, 6.408, 10.149], [8.857, 8.281, 10.55], [4.71, 5.647, 6.324], [8.542, 3.27, 10.333], [0.608, 2.029, 7.97], [0.932, 1.259, 5.46], [1.03, 0.652, 10.154], [3.703, 7.352, 8.002], [3.33, 4.957, 11.019], [5.804, 9.42, 7.265], [4.949, 2.867, 10.781], [10.286, 5.446, 13.69], [8.168, 1.87, 6.815], [10.459, 1.557, 9.349], [9.794, 10.191, 6.692], [7.653, 0.084, 12.974], [5.671, 0.439, 11.33], [3.874, 7.263, 13.116], [0.265, 6.257, 5.571], [1.03, 7.616, 7.644], [5.348, 8.243, 6.197], [2.071, 10.156, 7.114], [5.714, 8.797, 8.768], [7.937, 3.423, 7.188], [10.133, 2.91, 10.199], [8.584, 0.428, 7.439], [2.518, 1.25, 10.266], [3.813, 3.766, 10.051], [0.117, 9.608, 12.732], [6.418, 3.913, 7.011], [10.377, 4.962, 6.478], [2.784, 7.264, 5.587], [4.621, 7.369, 10.626], [10.006, 8.595, 11.646], [8.058, 4.498, 11.219], [6.682, 10.238, 17.965], [0.256, 6.779, 8.809], [4.741, 1.639, 11.845], [7.971, 7.019, 10.959], [2.973, 2.084, 6.891], [9.551, 7.844, 9.163], [0.846, 8.879, 5.244], [9.98, 9.206, 14.225], [8.918, 4.305, 6.233], [8.672, 1.331, 12.668], [3.383, 0.433, 24.695], [10.003, 7.431, 23.232], [5.869, 2.182, 22.932], [3.52, 5.647, 20.646], [5.867, 5.68, 22.939], [4.461, 7.459, 21.063], [4.865, 9.186, 16.084], [1.79, 9.17, 18.793], [7.026, 2.142, 19.294], [9.755, 0.523, 21.051], [0.618, 9.179, 22.94], [10.032, 7.758, 17.051], [0.615, 5.682, 22.945], [0.479, 7.509, 19.199], [0.505, 4.585, 12.512], [2.09, 2.182, 24.324], [8.38, 9.067, 20.691], [8.632, 3.93, 24.7], [8.592, 2.186, 22.736], [4.248, 9.724, 18.815], [7.211, 0.162, 20.698], [3.345, 2.188, 22.74], [9.772, 9.219, 19.254], [10.003, 3.931, 23.229], [5.64, 0.682, 19.55], [8.391, 3.286, 17.005], [8.62, 5.782, 20.644], [3.054, 9.97, 17.163], [5.868, 9.18, 22.936], [10.144, 5.606, 19.239], [7.476, 7.375, 20.287], [3.344, 9.179, 22.743], [3.381, 3.931, 24.698], [8.59, 5.68, 22.744], [2.089, 5.68, 24.328], [3.245, 9.11, 20.532], [2.041, 3.918, 20.462], [2.35, 7.839, 14.182], [2.089, 9.18, 24.327], [0.527, 0.39, 19.288], [8.632, 0.434, 24.69], [8.63, 7.431, 24.702], [7.338, 9.179, 24.324], [10.171, 2.295, 19.204], [10.006, 0.431, 23.223], [6.19, 3.93, 24.75], [3.34, 5.68, 22.742], [7.34, 2.182, 24.32], [3.38, 7.43, 24.697], [4.756, 0.432, 23.226], [6.193, 0.433, 24.75], [0.94, 3.929, 24.756], [8.6, 2.213, 20.591], [7.338, 5.68, 24.327], [1.593, 6.54, 17.716], [5.209, 2.725, 15.194], [0.943, 0.432, 24.75], [0.94, 7.433, 24.76], [6.19, 7.432, 24.752], [4.568, 10.668, 21.168], [2.008, 0.583, 20.644], [6.604, 5.372, 17.594], [4.752, 3.931, 23.224], [8.592, 9.177, 22.742], [4.574, 4.082, 21.171], [9.689, 3.898, 21.171], [0.618, 2.183, 22.936], [4.753, 7.429, 23.226], [1.673, 9.28, 12.981], [3.272, 2.56, 17.636], [6.688, 3.889, 14.995], [1.747, 3.961, 17.762], [1.562, 5.095, 11.198], [9.906, 7.446, 21.101], [1.943, 1.056, 17.891], [7.654, 4.308, 19.719], [8.491, 3.603, 15.1], [9.979, 4.627, 15.033], [6.496, 9.939, 16.246], [2.935, 2.282, 20.892], [4.067, 2.094, 19.423], [7.991, 9.062, 15.861], [10.14, 0.623, 12.446], [6.474, 1.027, 15.493], [0.851, 6.651, 14.031], [3.843, 1.163, 16.3], [3.928, 5.563, 18.509], [1.66, 9.073, 15.866], [5.486, 2.85, 17.395], [0.547, 3.968, 19.33], [2.06, 7.219, 20.392], [2.874, 5.525, 17.07], [6.999, 3.78, 17.992], [10.123, 9.162, 16.048], [10.135, 10.595, 16.998], [3.295, 6.662, 15.781], [8.79, 2.291, 13.912], [3.615, 3.96, 16.066]]}, "run_times": ["melt and quench of 2 cells with the learned potential PET-MAD, 64 runs (170 atoms): 2,516 to 6,238 s each on 4 vCPUs (AMD EPYC, Intel Xeon).", "r²SCAN relaxation, 128 runs (170 atoms): 104 to 777 s each on 16 vCPUs (AMD EPYC, Intel Xeon).", "HSE06 single point, 4 runs (170 atoms): 717 to 987 s each on 16 vCPUs (AMD EPYC, Intel Xeon)."]}